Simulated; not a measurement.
{"formula": "La4Pt3Te", "space_group": "P6_3/mmc", "property": "Bader charges", "method": {"name": "r²SCAN, with Bader's analysis of the density", "program": "our DFT code", "known_error": "In our tests on over 100 crystals, our DFT code's and VASP's mean charges of an element differed by 0.01 e in the median, and by about 0.3 e at most, in perchlorates, where our DFT code's match a calculation with all the electrons."}, "notes": ["Sites are numbered by element in the order of the structure's list, and are given only where an element's atoms differ by 0.05 e or more.", "A Bader charge is not an oxidation state: in a salt it's usually smaller, and in an alloy it also counts how the atoms share the space.", "Our own script averages the atoms' charges, and gives any maximum of the density on a bond between two like atoms of a non-metal or metalloid to those atoms.", "Electrons between the atoms, as in an electride, count as an atom's unless the density has a maximum there.", "The values leave out spin–orbit coupling."], "values": {"mean_charges_e": {"La": 1.57, "Pt": -1.67, "Te": -1.27}, "charges_of_unlike_sites_e": {"Pt1": -1.61, "Pt2": -1.7}, "mean_basin_volumes_Å3": {"La": 22.6, "Pt": 33.6, "Te": 43.0}}, "structure": {"cell": {"a": 4.308, "c": 29.12}, "sites": [["La", "4e", 0, 0, 0.1729], ["La", "4f", "1/3", "2/3", 0.0574], ["Pt", "2a", 0, 0, 0], ["Pt", "4f", "1/3", "2/3", 0.6181], ["Te", "2c", "1/3", "2/3", 0.25]], "relaxed_in": "r²SCAN", "starting_structure": "a calculated one from the Alexandria database"}, "ground_state": {"method": "r²SCAN", "program": "our DFT code", "energy_above_hull_meV_per_atom": 21, "magnetic_order": "none"}, "run_times": {"this_property": ["Our DFT code, r²SCAN single point with Bader charges (16 atoms, 288 k-points): 23 s on 16 vCPUs (AMD EPYC)."]}}